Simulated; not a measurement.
{"formula": "K2FeO4", "space_group": "Pnma", "property": "band gap", "method": {"name": "HSE06, without phonons or spin–orbit coupling", "program": "dft", "known_error": "In our tests on 44 magnetic insulators of 3d metals, HSE06 missed the measured gap, mostly an edge of absorption, by 0.7 eV on average, and was usually too wide."}, "notes": ["Excitations within a partly filled d shell can absorb light far below this gap.", "Coordinates of k are in the reciprocal axes of the conventional cell.", "The remaining notes are on the crystal's structure and ground state.", "r²SCAN+U can choose the wrong magnetic order, or give one to a crystal that really has none."], "caution": "The crystal's structure or ground state is in some doubt; see the notes after the results.", "structure": {"cell": {"a": 7.648, "b": 5.789, "c": 10.263}, "sites": [["K", "4c", 0.0168, 0.25, 0.1952], ["K", "4c", 0.3387, 0.25, 0.9107], ["Fe", "4c", 0.2691, 0.25, 0.5774], ["O", "4c", 0.2031, 0.25, 0.4248], ["O", "4c", 0.4824, 0.25, 0.5866], ["O", "8d", 0.1896, 0.019, 0.6486]], "relaxed_in": "r²SCAN+U (U = 2.5 eV on Fe)", "starting_structure": "a calculated one from the Materials Project"}, "values": {"band_gap_eV": 3.51, "gap_type": "indirect, but nearly direct", "valence_top_at": "zone-boundary point k = (0.5, 0.5, 0.5)", "conduction_bottom_at": "zone-boundary point k = (0.5, 0, 0)", "least_direct_gap_eV": 3.53, "least_direct_gap_at": "zone-boundary point k = (0.5, 0, 0)", "sizes_of_the_largest_moments_within_atomic_spheres_μB": {"Fe": 1.46}}, "ground_state": {"method": "r²SCAN+U", "program": "dft", "energy_above_hull_meV_per_atom": 73, "band_gap_eV": 2.14, "magnetic_order": "antiferromagnetic", "kind_of_order_is_decided_in_this_method": false}, "notes_on_the_results": {"notes": ["The remaining notes are on the crystal's structure and ground state.", "The magnetic order is undecided, since the lowest states are too close to rank with confidence.", "The gap depends on the order: in r²SCAN+U and on the same k-points, another state, with a net moment of 1.0 μB per formula unit, has a gap that is 0.14 eV narrower."]}, "run_times": {"this_property": ["HSE06 single point with band energies (28 atoms, 18 k-points, bands at 9 k-points, spin-polarised): 2.2 min on 16 vCPUs (AMD EPYC)."]}}